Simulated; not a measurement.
{"material": "amorphous SiO₂/largely crystalline HfO₂ with an oxide layer of 75% B and 25% Sm", "family": "dipole layers between amorphous silica and largely crystalline hafnia", "design": {"dopant": "Sm", "codopant": "B", "share": 75}, "added_cations_1e14_per_cm2": {"B": 5.44, "Sm": 1.81}, "method": "Learned potentials made this structure. NEP89 quenched the two films, and PET-MAD relaxed them, and then, with every mass set to 25 u, melted the middle of the stack at 5000 K, held it at 3200 K for 4.5 ps, cooled it to 1400 K in 9 ps and then to 100 K, and relaxed it. r²SCAN in our DFT code at 500 eV (PAW, Γ point, dipole correction) then relaxed it for up to 12 steps, towards 0.12 eV/Å. Atoms tagged 0 stayed where the potentials put them, and those tagged 2 moved as one body. The undoped stacks' and crystalline oxides' values were calculated beforehand in our DFT code, with the same PAW files. A threshold shift is the vacuum step of a blank, which is the same stack with a layer of HfO₂, less this stack's. The learned potential is poor for open 4f shells, so it melted Y in place of Sm, and only the DFT relaxation tells the two apart. There Sm is trivalent, with its 4f electrons held in the core, so their levels are left out of the gap.", "check_against_measurements": "This method missed its check: for six elements, differences between mean shifts were 0.32 V off, where 0.25 was allowed and predicting no change gives 0.44. That supports a large change's direction, and not its size. The other quantities are unchecked. No measured shift was compared for B. No measured shift was compared for Sm.", "limits": "There is no silicon channel, gate metal or fixed charge, and the layer was put at the interface by hand. The potentials have no explicit long-range electrostatics. PET-MAD's energies favour large dipoles more than r²SCAN's do, so it probably exaggerates differences between layers. The slab's free faces can set its gap. The melt's height is fixed by an assumed volume for each oxide, which the added thickness mostly repeats.", "note": "This is one small glass. Its step scatters from glass to glass by 0.6 to 1.2 V, depending on the layer, so only the mean of many is a prediction. A state's shares are as our DFT code divides it among the atoms, and another division would give other shares.", "caution": "Some of these results are doubtful; see the notes after them.", "zero_of_the_shifts": "The blank only adds HfO₂ to HfO₂, which should shift nothing, yet its vacuum step lies 0.26 ± 0.05 V from that of the stack with no layer, for an unknown cause. So the zero of these shifts is unsure by about that much, and those from the blank were mostly more negative than the measured ones. This layer's mean shift is negative from the blank and positive from the stack with no layer, so the calculation doesn't show which way it moves a threshold.", "threshold_shift_of_all_cells_V": {"mean": -0.208, "standard_error": 0.078, "cells": 127, "mean_from_the_stack_with_no_layer": 0.052}, "r2SCAN": {"vacuum_step_hafnia_less_silica_eV": -0.592, "slab_gap_eV": 4.456, "highest_filled_state_shares": {"Si": 0.0, "O": 0.95, "Hf": 0.05, "B": 0.0, "Sm": 0.0}, "lowest_empty_state_shares": {"Si": 0.0, "O": 0.39, "Hf": 0.6, "B": 0.0, "Sm": 0.0}, "threshold_shift_V": -0.812, "largest_force_left_eV_per_angstrom": 0.096, "dopants": {"B": {"effective_coordination_number": 2.94, "oxygen_bond_angstrom": 1.37, "share_of_its_oxygens_on_Si": 0.19, "share_of_its_oxygens_on_Hf": 0.69}, "Sm": {"effective_coordination_number": 5.32, "oxygen_bond_angstrom": 2.284, "share_of_its_oxygens_on_Si": 0.25, "share_of_its_oxygens_on_Hf": 0.75}}, "Si_O_Si_bridges": 45, "oxygens_on_one_Si": 6, "O_O_bonds": 0}, "structure_from_the_learned_potentials": {"cell_angstrom": [10.5, 10.5, 29.0], "elements": "Si O Si O O Si Si O Si O O O O Si O Si O O O O Si O Si O O Si Si Si O O O O Si O O Si O O O Si O O O Si O Si O O O O O O O Si Si O O O O O O O Si Si Si O Si O O Si O O O Hf O O O Hf Hf O Hf O O O O O O O O O O Hf O O O Hf O O O Hf O O O O O Hf O O O Hf O Hf O Hf Hf O Hf O O O O O Hf Hf O Hf Hf O O O Hf O Hf Hf O O Hf O O O Hf O Hf Hf O O O B O O B O B B O B O Sm O O B O Sm O", "tags": "00001100011011111111101000011110101011010100110101001100111000000000110012211121221212212221111111212211222122122122121112221111221221122122211111111111111111111111", "positions_angstrom": [[4.75, 7.036, 8.763], [2.42, 5.132, 6.017], [0.911, 1.338, 6.282], [9.968, 1.146, 5.513], [8.254, 0.682, 12.163], [7.257, 5.599, 9.417], [4.015, 5.354, 6.395], [6.361, 6.863, 8.973], [9.177, 10.267, 5.946], [10.258, 7.534, 10.051], [5.545, 0.826, 11.98], [8.077, 5.046, 8.116], [1.779, 3.894, 12.502], [4.16, 0.713, 11.109], [6.188, 4.626, 10.214], [9.466, 6.785, 11.311], [3.063, 4.387, 10.309], [7.242, 8.923, 15.527], [4.525, 0.809, 9.531], [1.985, 8.878, 9.604], [1.778, 4.787, 9.424], [4.184, 5.686, 8.004], [2.96, 8.415, 10.829], [8.884, 2.545, 8.228], [4.571, 6.675, 5.607], [6.017, 2.934, 6.37], [1.333, 4.062, 6.611], [6.958, 1.449, 11.498], [2.112, 7.836, 12.072], [6.43, 5.387, 12.865], [3.566, 9.778, 11.472], [9.097, 10.41, 7.586], [0.299, 4.082, 11.804], [2.568, 8.235, 5.626], [3.084, 1.874, 11.44], [8.727, 3.839, 7.255], [0.144, 10.425, 12.551], [7.038, 1.252, 9.885], [7.56, 3.459, 6.165], [6.14, 5.337, 14.448], [10.188, 4.301, 6.617], [7.044, 2.977, 11.985], [1.618, 2.688, 5.776], [0.97, 7.788, 8.979], [1.725, 6.339, 9.02], [9.859, 1.038, 11.677], [4.386, 8.223, 7.703], [10.06, 2.628, 12.036], [6.209, 0.022, 7.622], [9.867, 0.826, 10.061], [0.701, 8.116, 7.444], [10.209, 9.089, 5.426], [0.458, 4.253, 10.198], [3.103, 3.491, 11.651], [6.171, 10.5, 5.992], [0.667, 1.459, 7.882], [8.277, 5.998, 10.564], [4.551, 3.827, 12.263], [4.108, 7.435, 10.208], [5.818, 1.536, 5.53], [7.659, 10.104, 5.416], [1.819, 3.884, 8.132], [4.148, 8.184, 6.08], [5.887, 1.155, 8.731], [1.2, 8.951, 6.14], [4.926, 4.071, 5.977], [9.696, 1.158, 8.472], [5.078, 9.391, 5.49], [2.392, 8.718, 17.455], [6.044, 4.24, 11.779], [1.77, 10.483, 6.152], [5.759, 2.565, 7.941], [4.213, 0.217, 19.207], [4.313, 2.528, 23.16], [0.312, 9.531, 21.571], [8.905, 0.68, 15.799], [3.297, 4.226, 16.059], [5.816, 9.54, 19.455], [6.979, 7.778, 22.057], [1.601, 2.71, 17.678], [4.315, 6.026, 23.159], [3.17, 0.778, 23.582], [9.288, 2.062, 18.549], [5.612, 7.776, 23.529], [1.632, 7.752, 19.997], [0.315, 6.03, 21.571], [5.563, 9.53, 21.573], [8.667, 4.402, 16.381], [0.36, 4.277, 23.526], [8.089, 2.528, 21.768], [8.091, 6.028, 21.766], [2.912, 4.57, 18.066], [7.519, 9.784, 18.27], [10.272, 9.724, 17.081], [4.355, 4.472, 19.533], [5.355, 6.27, 19.396], [5.54, 3.909, 15.032], [1.418, 6.013, 17.667], [8.419, 4.278, 23.579], [0.397, 6.167, 19.418], [5.56, 2.529, 21.573], [3.171, 7.779, 23.581], [1.646, 4.286, 19.838], [1.536, 0.789, 19.841], [0.31, 2.527, 21.568], [9.564, 2.527, 23.156], [3.168, 4.278, 23.584], [4.275, 8.107, 19.598], [5.61, 4.277, 23.529], [9.567, 9.527, 23.16], [6.691, 2.502, 17.782], [9.564, 6.027, 23.156], [0.363, 0.779, 23.528], [8.008, 4.132, 18.29], [1.728, 4.278, 22.055], [2.841, 9.529, 21.769], [1.47, 9.012, 13.569], [5.563, 6.027, 21.572], [6.634, 0.921, 19.961], [9.856, 7.491, 18.426], [5.572, 8.505, 17.21], [8.421, 0.78, 23.584], [4.315, 9.528, 23.158], [6.978, 0.778, 22.058], [6.823, 7.735, 19.887], [2.653, 9.409, 19.328], [0.528, 7.841, 16.601], [6.915, 5.833, 18.065], [2.838, 2.529, 21.771], [2.842, 6.027, 21.769], [5.381, 2.526, 19.457], [5.611, 0.78, 23.531], [1.727, 0.777, 22.054], [3.728, 7.618, 16.279], [6.798, 4.022, 19.942], [8.09, 9.528, 21.775], [1.73, 7.778, 22.055], [3.843, 2.562, 18.068], [8.421, 7.775, 23.583], [0.362, 7.779, 23.527], [6.977, 4.278, 22.055], [9.674, 4.508, 19.278], [8.002, 1.0, 17.572], [0.525, 2.534, 19.428], [4.111, 6.213, 17.714], [7.406, 6.01, 15.142], [0.733, 0.89, 15.606], [2.788, 2.048, 17.369], [4.881, 8.693, 15.021], [2.534, 10.415, 14.435], [8.573, 5.613, 15.816], [10.386, 8.749, 14.729], [10.179, 0.218, 16.143], [4.385, 4.587, 15.429], [9.41, 6.667, 16.045], [5.933, 8.796, 15.859], [8.946, 7.886, 12.342], [8.59, 9.378, 13.775], [4.665, 5.967, 15.016], [2.066, 7.622, 15.128], [2.078, 0.628, 15.488], [10.16, 5.529, 12.206], [7.882, 7.766, 17.565], [2.964, 1.097, 16.425]]}, "structure_after_r2SCAN": {"cell_angstrom": [10.5, 10.5, 29.0], "elements": "Si O Si O O Si Si O Si O O O O Si O Si O O O O Si O Si O O Si Si Si O O O O Si O O Si O O O Si O O O Si O Si O O O O O O O Si Si O O O O O O O Si Si Si O Si O O Si O O O Hf O O O Hf Hf O Hf O O O O O O O O O O Hf O O O Hf O O O Hf O O O O O Hf O O O Hf O Hf O Hf Hf O Hf O O O O O Hf Hf O Hf Hf O O O Hf O Hf Hf O O Hf O O O Hf O Hf Hf O O O B O O B O B B O B O Sm O O B O Sm O", "tags": "00001100011011111111101000011110101011010100110101001100111000000000110012211121221212212221111111212211222122122122121112221111221221122122211111111111111111111111", "positions_angstrom": [[4.75, 7.036, 8.763], [2.42, 5.132, 6.017], [0.911, 1.338, 6.282], [9.968, 1.146, 5.513], [8.34, 0.783, 12.127], [7.276, 5.609, 9.413], [4.015, 5.354, 6.395], [6.361, 6.863, 8.973], [9.177, 10.267, 5.946], [10.27, 7.545, 10.03], [5.61, 0.803, 11.974], [8.077, 5.046, 8.116], [1.842, 3.987, 12.498], [4.207, 0.761, 11.139], [6.225, 4.62, 10.196], [9.49, 6.808, 11.295], [3.124, 4.418, 10.287], [7.526, 9.461, 15.522], [4.538, 0.793, 9.55], [1.994, 8.897, 9.571], [1.832, 4.812, 9.411], [4.184, 5.686, 8.004], [2.963, 8.453, 10.802], [8.884, 2.545, 8.228], [4.571, 6.675, 5.607], [6.017, 2.934, 6.37], [1.333, 4.062, 6.611], [6.998, 1.484, 11.489], [2.148, 7.89, 12.055], [6.62, 5.541, 12.717], [3.492, 9.859, 11.504], [9.097, 10.41, 7.586], [0.362, 4.172, 11.812], [2.568, 8.235, 5.626], [3.218, 1.982, 11.485], [8.727, 3.839, 7.255], [0.315, 10.611, 12.453], [7.048, 1.286, 9.874], [7.56, 3.459, 6.165], [6.465, 5.736, 14.306], [10.188, 4.301, 6.617], [7.031, 3.003, 12.007], [1.618, 2.688, 5.776], [0.97, 7.788, 8.979], [1.768, 6.362, 9.002], [9.931, 1.166, 11.639], [4.386, 8.223, 7.703], [10.093, 2.743, 12.018], [6.209, 0.022, 7.622], [9.888, 0.881, 10.046], [0.701, 8.116, 7.444], [10.209, 9.089, 5.426], [0.516, 4.328, 10.208], [3.187, 3.598, 11.68], [6.171, 10.5, 5.992], [0.667, 1.459, 7.882], [8.327, 6.006, 10.526], [4.605, 4.021, 12.307], [4.136, 7.492, 10.203], [5.818, 1.536, 5.53], [7.659, 10.104, 5.416], [1.819, 3.884, 8.132], [4.148, 8.184, 6.08], [5.887, 1.155, 8.731], [1.2, 8.951, 6.14], [4.926, 4.071, 5.977], [9.696, 1.158, 8.472], [5.078, 9.391, 5.49], [2.706, 9.267, 17.307], [6.111, 4.32, 11.784], [1.77, 10.483, 6.152], [5.759, 2.565, 7.941], [4.519, 0.788, 19.044], [4.688, 3.122, 23.028], [0.688, 10.125, 21.439], [9.259, 1.217, 15.661], [3.588, 4.819, 15.918], [6.121, 10.149, 19.323], [7.354, 8.372, 21.925], [2.007, 3.233, 17.557], [4.691, 6.62, 23.026], [3.545, 1.372, 23.449], [9.673, 2.603, 18.389], [5.987, 8.37, 23.397], [1.988, 8.317, 19.864], [0.69, 6.624, 21.439], [5.938, 10.124, 21.441], [9.022, 4.955, 16.252], [0.735, 4.872, 23.394], [8.464, 3.122, 21.636], [8.466, 6.622, 21.634], [3.305, 5.102, 17.941], [7.792, 10.472, 18.14], [10.444, 10.08, 16.903], [4.732, 5.036, 19.416], [5.726, 6.852, 19.279], [5.857, 4.379, 15.02], [1.832, 6.546, 17.529], [8.794, 4.872, 23.447], [0.831, 6.676, 19.319], [5.936, 3.123, 21.44], [3.546, 8.373, 23.448], [2.047, 4.85, 19.7], [1.887, 1.354, 19.714], [0.685, 3.121, 21.436], [9.94, 3.121, 23.024], [3.544, 4.872, 23.452], [4.611, 8.67, 19.494], [5.986, 4.871, 23.397], [9.942, 10.121, 23.027], [7.071, 3.144, 17.652], [9.939, 6.621, 23.024], [0.738, 1.373, 23.396], [8.386, 4.726, 18.169], [2.103, 4.872, 21.923], [3.216, 10.123, 21.637], [1.866, 9.352, 13.458], [5.938, 6.621, 21.44], [6.955, 1.526, 19.847], [10.288, 7.938, 18.296], [5.82, 9.131, 17.163], [8.796, 1.374, 23.452], [4.69, 10.122, 23.026], [7.353, 1.372, 21.926], [7.182, 8.343, 19.746], [2.977, 9.978, 19.194], [0.897, 8.269, 16.473], [7.278, 6.407, 17.936], [3.213, 3.123, 21.638], [3.217, 6.621, 21.637], [5.763, 3.131, 19.324], [5.986, 1.374, 23.398], [2.103, 1.371, 21.922], [4.073, 8.142, 16.202], [7.182, 4.627, 19.818], [8.465, 10.122, 21.643], [2.105, 8.372, 21.923], [4.268, 3.125, 17.873], [8.796, 8.369, 23.451], [0.737, 8.373, 23.395], [7.352, 4.872, 21.923], [10.075, 5.033, 19.164], [8.343, 1.627, 17.388], [0.892, 3.097, 19.285], [4.517, 6.741, 17.587], [7.78, 6.45, 14.842], [1.106, 1.277, 15.636], [3.196, 2.595, 17.193], [5.202, 9.229, 14.938], [2.829, 10.871, 14.298], [8.899, 6.14, 15.636], [10.812, 9.151, 14.603], [10.475, 0.648, 16.03], [4.708, 5.117, 15.322], [9.699, 7.222, 15.854], [6.215, 9.366, 15.824], [8.964, 7.926, 12.283], [8.854, 9.5, 13.713], [5.042, 6.465, 14.848], [2.467, 8.048, 15.004], [2.434, 1.086, 15.378], [10.199, 5.597, 12.211], [8.292, 8.411, 17.535], [3.359, 1.658, 16.228]]}, "notes_on_the_results": {"known_limit": "Where our DFT code holds a lanthanide's 4f shell in the core, it uses pslibrary's PAW files with an added f projector. That projector was set by agreement with VASP, so a repeat in VASP isn't wholly independent. "}, "run_times": ["melt and quench of 2 cells with the learned potential PET-MAD, 64 runs (164 atoms): 2,184 to 7,458 s each on 4 vCPUs (AMD EPYC, Intel Xeon).", "r²SCAN relaxation in our DFT code, 128 runs (164 atoms): 127 to 865 s each on 16 vCPUs (AMD EPYC, Intel Xeon).", "HSE06 single point in our DFT code, 4 runs (164 atoms): 640 to 742 s each on 16 vCPUs (AMD EPYC, Intel Xeon)."]}